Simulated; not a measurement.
{"formula": "C6H2Cl3I", "space_group": "P2_1/c", "property": "electric field gradients and quadrupole couplings", "method": {"name": "r²SCAN+rVV10", "program": "dft", "known_error": "In our tests on 74 crystals, 83 quadrupole couplings of various elements lay typically 10% from the measured ones, and within 25% four times in five, though small ones can be far off."}, "notes": ["The gradients are for atoms at rest. Vzz is the tensor's principal value of largest size. A coupling is the size of eQVzz/h, for the isotope's tabulated quadrupole moment Q (Stone, IAEA, INDC(NDS)-0833, 2021). A site's number counts its element's sites in the structure's order.", "Spin–orbit coupling is left out, which can move the gradients at and beside I. In our tests it moved some heavy elements' by next to nothing, and Bi's in Bi₂Se₃ by over half.", "Our tests had no ²H. Where water or a CH₃, NH₃ or NH₄ group turns, a measured coupling is an average, and can be far smaller.", "The remaining notes are on the crystal's structure and ground state.", "In a crystal of molecules, the gap in r²SCAN+rVV10 was typically 35 to 45% narrower than by G₀W₀ in our tests."], "caution": "Some of these results are doubtful; see the notes after them.", "structure": {"cell": {"a": 3.958, "b": 21.425, "c": 9.692, "beta": 100.82}, "sites": [["C", "4e", 0.0165, 0.0727, 0.2534], ["C", "4e", 0.0663, 0.132, 0.3147], ["C", "4e", 0.0931, 0.6828, 0.2623], ["C", "4e", 0.1844, 0.5643, 0.3792], ["C", "4e", 0.2972, 0.6754, 0.3946], ["C", "4e", 0.3394, 0.6158, 0.4509], ["H", "4e", 0.2189, 0.518, 0.4238], ["H", "4e", 0.4184, 0.7154, 0.4515], ["I", "4e", 0.3615, 0.144, 0.5143], ["Cl", "4e", 0.0402, 0.7423, 0.6965], ["Cl", "4e", 0.2026, 0.0074, 0.3389], ["Cl", "4e", 0.4101, 0.1052, 0.884]], "relaxed_in": "r²SCAN+rVV10", "starting_structure": "a measured one from the Crystallography Open Database"}, "values": {"sites": {"C1": {"Vzz_1e21_V_per_m2": -2.84, "asymmetry": 0.6}, "C2": {"Vzz_1e21_V_per_m2": -1.74, "asymmetry": 0.95}, "C3": {"Vzz_1e21_V_per_m2": -2.9, "asymmetry": 0.72}, "C4": {"Vzz_1e21_V_per_m2": 1.86, "asymmetry": 0.3}, "C5": {"Vzz_1e21_V_per_m2": 1.97, "asymmetry": 0.41}, "C6": {"Vzz_1e21_V_per_m2": -3.4, "asymmetry": 0.6}, "H1": {"Vzz_1e21_V_per_m2": 2.87, "asymmetry": 0.08, "isotope": "2H", "quadrupole_coupling_size_MHz": 0.198, "highest_NQR_line_MHz": 0.153}, "H2": {"Vzz_1e21_V_per_m2": 2.82, "asymmetry": 0.08, "isotope": "2H", "quadrupole_coupling_size_MHz": 0.195, "highest_NQR_line_MHz": 0.15}, "I": {"Vzz_1e21_V_per_m2": 121, "asymmetry": 0.11, "isotope": "127I", "quadrupole_coupling_size_MHz": 2009, "highest_NQR_line_MHz": 601}, "Cl1": {"Vzz_1e21_V_per_m2": 36.2, "asymmetry": 0.14, "Vzz_axis": "towards a neighbouring C", "isotope": "35Cl", "quadrupole_coupling_size_MHz": 71.6, "highest_NQR_line_MHz": 35.9}, "Cl2": {"Vzz_1e21_V_per_m2": 36.9, "asymmetry": 0.16, "Vzz_axis": "towards a neighbouring C", "isotope": "35Cl", "quadrupole_coupling_size_MHz": 72.8, "highest_NQR_line_MHz": 36.6}, "Cl3": {"Vzz_1e21_V_per_m2": 35.6, "asymmetry": 0.13, "Vzz_axis": "towards a neighbouring C", "isotope": "35Cl", "quadrupole_coupling_size_MHz": 70.3, "highest_NQR_line_MHz": 35.3}}}, "ground_state": {"method": "r²SCAN+rVV10", "program": "dft", "energy_above_hull_meV_per_atom": 237, "magnetic_order": "none"}, "notes_on_the_results": {"notes": ["By Löwdin's projections, Cl1's p orbital along the axis of Vzz holds 1.25 electrons, and the two across it 1.93 each on average; Cl2's p orbital along the axis of Vzz holds 1.25 electrons, and the two across it 1.93 each on average; Cl3's p orbital along the axis of Vzz holds 1.26 electrons, and the two across it 1.93 each on average. These counts move charge from anions to cations, so they compare only between sites with like neighbours, and to about 0.03 electron. In our tests such counts followed large changes of a gradient, but not always those of about 10%.", "Where the asymmetry is near 1, Vzz's sign and axis say little."]}, "run_times": {"this_property": ["r²SCAN+rVV10 single point with electric field gradients (48 atoms, 48 k-points): 38 s on 16 vCPUs (Intel Xeon).", "r²SCAN+rVV10 single point (48 atoms, 48 k-points): 62 s on 16 vCPUs (Intel Xeon).", "Together these used 27 vCPU-minutes."]}}